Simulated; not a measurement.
{"formula": "C14H9BrO3S", "space_group": "P2_1", "property": "band gap", "method": {"name": "HSE06, without phonons or spin–orbit coupling, but for the values that name the coupling", "program": "dft", "known_error": ""}, "structure": {"cell": {"a": 3.83, "b": 10.77, "c": 14.601, "beta": 95.36}, "sites": [["C", "2a", 0.0536, 0, 0.1934], ["C", "2a", 0.0635, 0.0742, 0.5193], ["C", "2a", 0.0698, 0.0138, 0.3595], ["C", "2a", 0.1427, 0.0597, 0.6138], ["C", "2a", 0.1491, 0.9345, 0.1114], ["C", "2a", 0.168, 0.9531, 0.285], ["C", "2a", 0.1662, 0.9877, 0.4552], ["C", "2a", 0.2183, 0.9024, 0.9459], ["C", "2a", 0.2911, 0.8203, 0.0914], ["C", "2a", 0.3271, 0.9542, 0.6415], ["C", "2a", 0.3307, 0.8013, -0.0026], ["C", "2a", 0.3561, 0.8804, 0.4859], ["C", "2a", 0.3905, 0.2997, 0.2786], ["C", "2a", 0.4295, 0.8668, 0.5789], ["H", "2a", 0.0833, 0.6548, 0.5065], ["H", "2a", 0.1003, 0.5938, 0.6538], ["H", "2a", 0.0608, 0.1267, 0.6629], ["H", "2a", 0.1205, 0.3076, 0.2484], ["H", "2a", 0.2258, 0.9154, 0.8728], ["H", "2a", 0.3398, 0.8733, 0.2912], ["H", "2a", 0.4353, 0.7176, 0.9696], ["H", "2a", 0.4427, 0.8122, 0.4383], ["H", "2a", 0.4655, 0.7282, 0.7553], ["O", "2a", 0.1173, 0.5977, 0.8184], ["O", "2a", 0.3953, 0.2722, 0.375], ["O", "2a", 0.4361, 0.9182, 0.7286], ["S", "2a", 0.0652, 0.0177, 0.0105], ["Br", "2a", 0.416, 0.6908, 0.1754]], "relaxed_in": "r²SCAN+rVV10", "starting_structure": "a measured one from the Crystallography Open Database"}, "values": {"band_gap_eV": 2.75, "gap_type": "direct", "valence_top_at": "Γ", "conduction_bottom_at": "Γ", "least_direct_gap_eV": 2.75, "band_gap_with_spin_orbit_eV": 2.75}, "ground_state": {"method": "r²SCAN+rVV10", "program": "dft", "energy_above_hull_meV_per_atom": 304, "band_gap_eV": 2.09, "magnetic_order": "none"}, "notes_on_the_results": {"notes": ["Spin–orbit coupling doesn't change the gap in r²SCAN on this structure, and so is taken not to change HSE06's.", "The remaining notes are on the crystal's structure and ground state.", "Its volume ends 7% smaller than in the measured structure from which it began. The calculation leaves out thermal and zero-point expansion."]}, "run_times": {"this_property": ["HSE06 single point with band energies (56 atoms, 24 k-points, bands at 4 k-points): 35 s on 32 vCPUs (AMD EPYC).", "r²SCAN single point, 2 runs (56 atoms): 14 s (20 k-points) and 29 s (64 k-points) on 16 vCPUs (Intel Xeon).", "r²SCAN single point with band energies, 2 runs (56 atoms, 20 k-points): 21 s (bands at 10 k-points) and 22 s (bands at 52 k-points) on 16 vCPUs.", "r²SCAN+SOC single point with band energies (56 atoms, 20 k-points, with a search for the band edges over many further k-points): 3.3 min on 16 vCPUs (Intel Xeon).", "Together these used 94 vCPU-minutes.", "Of these, the runs added for a study of the band edges with spin–orbit coupling (methods run: r²SCAN, r²SCAN+SOC) used 75 vCPU-minutes.", "A calculation may also rest on runs that weren't added for it."]}}